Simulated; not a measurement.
{"material": "amorphous Ga₂O₃", "defect": "Hf in place of Ga", "method": "These results are calculated by density functional theory, in the hybrid HSE06 unless a key names another functional. The film is modelled by 6 periodic cells, with no surface, which were chosen from 8 for a low energy and a wide gap. First the learned potential PET-MAD-S 1.6 quenched them from the melt at about 50 K/ps, with springs to keep hot anions from pairing. r²SCAN then aged each by keeping whichever of over 100 local disturbances lowered it, and r²SCAN+rVV10 relaxed it to zero stress. Plain r²SCAN then relaxed its atoms once more. Each site is a random Ga atom of a cell. The film only relaxes about the defect, and isn't melted or annealed with it, so an impurity that was there during growth may be bonded otherwise. Our plane-wave PAW DFT code relaxed each charge at fixed volume and spin, first in r²SCAN (500 eV) from distorted starts and from the neighbouring charges' structures, and then in HSE06 (450 eV) from the best of those, at the k-point (¼, ¼, ¼), with Γ too for the band edges. Spin–orbit coupling and zero-point motion are left out. Charged cells have Kumagai and Oba's correction, and vertical levels that of Gake et al., both in our own code, with the film's dielectric constants from perturbation theory in r²SCAN, at Γ in one to three of its cells.", "known_error": "In our tests, mostly on vacancies, H and main-group guests in oxides and nitrides, a site's thermodynamic level in HSE06 moved by 0.05 eV in VASP at the same structures (root mean square), by 0.2 in a cell four times as large, and by 0.2 with 60% more starts, which moved a mean of six sites by 0.1. Most hardly moved, and a few by 1 eV or more. Those starts moved HSE06's vertical levels by 0.4 eV, and formation energies in both HSE06 and r²SCAN by 0.2, apart from two sites in Si₃N₄. Where we compared them, HSE06's gaps of such cells lay from about 1.5 eV under measured ones (SiO₂ and AlN) to about 1 over (Nb₂O₅), so whether a level near an edge is in a real film's gap isn't settled.", "check_against_measurements": "In HSE06, eleven vertical levels in amorphous oxides were 0.9 eV from measured absorption, photoemission and detrapping energies (root mean square), which misses our bar of 0.6, though an absorption also has the attraction that these leave out. The error in a change was 1.2 eV, against 2.1 for predicting none. HSE06's thermodynamic levels in two silicate glasses failed against redox potentials in melts: under 80% of pairs were in order, and changes were worse than predicting none. A melt compensates each charge and these cells don't, and the errors follow the defect's charge, by about 1 eV for each unit.", "definitions": "A level is the Fermi level at which two relaxed charges are equal in energy, whatever barrier lies between them. A vertical level keeps the atoms of its first charge, and has no attraction between electron and hole. Each method's edges are its own highest filled and lowest empty levels of the same cell with nothing added. They can be tail states, and they and the film's own traps can lie on the miscoordinated atoms that a fast quench leaves. U is the level at which a charge gains an electron less that at which it loses one. It is given only at sites where every carrier is on or beside the defect, and the spin on the Hf changes in both steps with no bond between anions made or broken, so its mean needn't be the difference of the mean levels. A carrier counts as spread if under about half of it lies in a sphere of 15 atoms' volume. So small a cell can't hold a shallow, hydrogen-like state. A state with no unpaired electron is spin-restricted. Each method has its own state of each charge, which is the lowest that it found, except that one with a spread carrier has to be 0.7 eV lower to count, and one with a carrier trapped elsewhere 0.5 eV. Charges that weren't tried can be lower, as the film itself can trap further carriers. A bond is any contact within 0.45 Å of the covalent radii's sum that no third atom bridges at over 80°. Formation energies have the Fermi level at the method's own valence edge, and exchange atoms with hcp Hf and α-Ga. They leave out what the glass itself gained, where undoing the defect shows a gain. If the Hf held all the change, its formal valence would be the charge plus 3. An atom's spin or share is that in its Voronoi cell.", "charges_tried": ["+1", "0", "−1"], "site": "2 of 6", "place_angstrom": [5.24, 5.26, 2.27], "bonds_of_the_Ga_that_was_there_in_r2scan": "O at 1.80, O at 1.83, O at 1.84, O at 1.89 Å", "the_host_cells_atoms_by_number_of_bonds_in_r2scan": {"Ga": {"4": 19, "5": 19, "6": 4}, "O": {"2": 2, "3": 53, "4": 8}}, "structure_before_relaxing_made_from_the_r2scan_host": {"lattice_angstrom": [[10.772, 0.074, 0.26], [0.074, 10.744, 0.221], [0.26, 0.223, 10.659]], "positions_angstrom": {"Ga1": [8.66, 9.15, 8.93], "Ga2": [5.09, 0.14, 0.2], "Ga3": [2.61, 4.61, 4.23], "Ga4": [6.27, 3.37, 10.54], "Ga5": [1.39, 2.46, 10.1], "Ga6": [2.58, 6.67, 6.36], "Ga7": [7.23, 2.0, 4.93], "Ga8": [5.84, 1.56, 8.2], "Ga9": [10.03, 5.46, 1.34], "Ga10": [8.7, 2.37, 1.81], "Ga11": [0.92, 3.1, 2.36], "Ga12": [4.63, 1.23, 5.63], "Ga13": [4.9, 5.85, 9.79], "Ga14": [0.95, 8.96, 5.02], "Ga15": [7.4, 4.46, 7.57], "Ga16": [3.65, 9.39, 5.98], "Ga17": [5.76, 6.94, 7.0], "Ga18": [5.61, 9.08, 8.8], "Ga19": [10.11, 10.98, 7.26], "Ga20": [9.74, 5.95, 9.29], "Ga21": [10.93, 10.79, 10.36], "Ga22": [0.41, 8.39, 1.91], "Ga23": [4.31, 2.28, 2.69], "Ga24": [1.49, 1.57, 4.85], "Ga25": [3.27, 7.55, 3.47], "Ga26": [2.95, 7.79, 0.25], "Ga27": [2.09, 5.26, 9.38], "Ga28": [6.81, 7.63, 3.38], "Ga29": [5.12, 10.07, 3.13], "Ga30": [4.14, 4.08, 7.22], "Ga31": [7.16, 9.95, 5.97], "Ga32": [2.99, 10.2, 9.19], "Ga33": [10.86, 6.23, 4.3], "Ga34": [8.72, 1.88, 9.46], "Ga35": [8.7, 7.21, 5.88], "Ga36": [10.79, 3.38, 7.6], "Ga37": [7.86, 4.56, 4.27], "Ga38": [0.92, 8.17, 8.23], "Ga39": [8.25, 9.91, 1.34], "Ga40": [9.87, 0.3, 3.76], "Ga41": [7.17, 7.0, 0.48], "O42": [4.91, 7.31, 8.68], "O43": [9.12, 5.75, 4.71], "O44": [6.49, 4.9, 9.56], "O45": [9.9, 7.72, 8.8], "O46": [0.0, 9.32, 3.41], "O47": [5.4, 2.18, 4.23], "O48": [10.19, 9.26, 0.9], "O49": [7.25, 8.33, 9.73], "O50": [1.88, 8.6, 6.65], "O51": [7.67, 6.41, 7.15], "O52": [7.63, 8.35, 4.84], "O53": [10.49, 6.78, 2.52], "O54": [9.76, 1.83, 7.86], "O55": [1.87, 6.68, 4.57], "O56": [4.22, 7.48, 5.95], "O57": [7.63, 2.39, 0.34], "O58": [6.4, 0.94, 6.41], "O59": [3.78, 5.7, 3.22], "O60": [2.92, 0.62, 5.48], "O61": [0.81, 2.96, 5.79], "O62": [2.79, 2.83, 3.59], "O63": [4.08, 10.0, 7.77], "O64": [4.41, 2.29, 7.21], "O65": [3.24, 6.23, 10.67], "O66": [2.99, 4.82, 6.01], "O67": [8.68, 9.83, 7.24], "O68": [0.93, 4.59, 3.46], "O69": [6.25, 10.74, 9.34], "O70": [5.49, 6.38, 0.83], "O71": [2.75, 9.14, 4.31], "O72": [7.65, 3.6, 5.84], "O73": [6.44, 10.37, 1.71], "O74": [6.34, 8.75, 7.12], "O75": [7.81, 8.09, 1.88], "O76": [0.24, 10.02, 8.37], "O77": [5.3, 10.18, 4.97], "O78": [8.8, 10.69, 10.13], "O79": [8.27, 0.46, 4.75], "O80": [1.9, 0.68, 9.81], "O81": [10.39, 1.86, 10.51], "O82": [0.31, 10.75, 5.48], "O83": [5.05, 8.21, 3.03], "O84": [5.1, 2.04, 10.06], "O85": [1.62, 6.39, 7.92], "O86": [5.66, 5.04, 6.9], "O87": [9.98, 3.72, 1.88], "O88": [4.32, 9.54, 10.5], "O89": [10.46, 7.62, 5.7], "O90": [0.43, 1.56, 3.26], "O91": [6.69, 5.75, 3.37], "O92": [9.4, 4.57, 8.15], "O93": [3.77, 4.57, 8.93], "O94": [4.09, 0.6, 1.95], "O95": [7.28, 2.7, 8.48], "O96": [0.46, 5.71, 10.17], "O97": [2.0, 8.68, 9.66], "O98": [8.96, 0.56, 2.13], "O99": [8.76, 5.98, 10.94], "O100": [7.85, 2.97, 3.35], "O101": [5.19, 3.55, 1.62], "O102": [2.24, 8.05, 1.91], "O103": [1.3, 3.58, 8.66], "O104": [1.89, 3.05, 0.83], "Hf105": [5.24, 5.26, 2.27]}}, "gap_in_hse06_ev": 3.72, "gap_in_r2scan_ev": 2.51, "levels": [{"charges": "+1/0", "above_valence_edge_in_hse06_ev": null, "below_conduction_edge_in_hse06_ev": null, "notes_on_hse06": ["Here there is no value, as a carrier is spread over the cell at charge 0."]}, {"charges": "0/−1", "above_valence_edge_in_hse06_ev": null, "below_conduction_edge_in_hse06_ev": null, "notes_on_hse06": ["Here there is no value, as a carrier is spread over the cell at charge 0."]}, {"charges": "+1/−1", "above_valence_edge_in_hse06_ev": 3.84, "below_conduction_edge_in_hse06_ev": -0.12, "above_valence_edge_in_r2scan_ev": 2.89, "notes_on_hse06": ["Here it lies above the conduction edge, so charge −1 is at best metastable.", "Here a carrier lies mainly on the film's atoms beyond the defect's first neighbours at charge −1, in a trap that the film has anyway or that the defect made."]}], "states_in_hse06": [{"charge": "+1", "unpaired_electrons": 0, "lowest_of_the_charges_tried_at_fermi_levels": "throughout the gap", "formation_energy_in_r2scan_ev": -5.52, "correction_included_in_hse06_ev": 0.32, "bonds_of_the_added_Hf": "O at 1.96, O at 1.97, O at 2.02, O at 2.15, O at 2.17, O at 2.23 Å", "unpaired_electrons_tried_in_either_method": [0], "starts": {"HSE06": 1, "r²SCAN": 7}, "largest_force_ev_per_angstrom": 0.019, "relaxed_positions_of_atoms_that_moved_over_0.15_angstrom": {"Ga4": [6.22, 3.24, 10.7], "Ga13": [4.89, 5.78, 9.47], "Ga15": [7.5, 4.46, 7.4], "Ga23": [4.26, 2.18, 2.82], "Ga26": [3.11, 7.8, 0.3], "Ga27": [1.88, 5.08, 9.14], "Ga28": [6.71, 7.61, 3.14], "Ga35": [8.62, 7.22, 5.63], "Ga37": [7.74, 4.59, 4.14], "Ga41": [7.43, 7.18, 0.46], "O43": [9.07, 5.71, 4.56], "O44": [6.2, 5.04, 10.48], "O49": [7.34, 8.29, 9.6], "O51": [7.58, 6.36, 6.86], "O52": [7.5, 8.35, 4.71], "O54": [9.61, 1.84, 7.8], "O65": [3.83, 6.27, 11.02], "O66": [3.15, 4.83, 6.0], "O70": [5.84, 7.08, 1.25], "O72": [7.45, 3.66, 5.75], "O75": [8.06, 8.18, 1.92], "O83": [4.95, 8.27, 3.24], "O86": [5.66, 5.07, 7.59], "O91": [6.58, 5.71, 3.27], "O93": [3.58, 4.57, 8.96], "O95": [7.23, 2.9, 8.6], "O97": [2.14, 8.56, 9.64], "O101": [5.16, 3.35, 1.76], "O103": [1.21, 3.43, 8.61], "Hf105": [5.03, 5.37, 1.79]}}, {"charge": "0", "unpaired_electrons": 1, "carriers": "some spread over the cell", "bonds_of_the_added_Hf": "O at 1.96, O at 1.97, O at 2.02, O at 2.15, O at 2.17, O at 2.23 Å", "atoms_with_most_spin": [{"atom": "Ga20", "spin": 0.04, "from_the_added_atom_angstrom": 5.5, "bonds": "O at 1.83, O at 1.85, O at 1.89, O at 1.92 Å"}], "other_minima": [{"uncorrected_energy_over_this_in_hse06_ev": 0.52, "unpaired_electrons": 1, "carriers": "some trapped elsewhere in the film"}], "unpaired_electrons_tried_in_either_method": [1], "starts": {"HSE06": 3, "r²SCAN": 14}, "largest_force_ev_per_angstrom": 0.027, "relaxed_positions_of_atoms_that_moved_over_0.15_angstrom": {"Ga4": [6.23, 3.24, 10.68], "Ga13": [4.89, 5.78, 9.46], "Ga15": [7.51, 4.47, 7.41], "Ga23": [4.27, 2.18, 2.81], "Ga26": [3.12, 7.79, 0.3], "Ga27": [1.87, 5.07, 9.15], "Ga28": [6.71, 7.61, 3.14], "Ga35": [8.63, 7.23, 5.63], "Ga37": [7.73, 4.59, 4.14], "Ga41": [7.42, 7.17, 0.46], "O43": [9.07, 5.72, 4.56], "O44": [6.2, 5.05, 10.48], "O49": [7.31, 8.28, 9.6], "O51": [7.57, 6.37, 6.86], "O52": [7.5, 8.36, 4.71], "O54": [9.62, 1.84, 7.79], "O65": [3.83, 6.26, 11.01], "O66": [3.16, 4.83, 6.0], "O70": [5.82, 7.08, 1.24], "O72": [7.44, 3.67, 5.74], "O75": [8.06, 8.17, 1.91], "O83": [4.96, 8.27, 3.24], "O86": [5.65, 5.08, 7.59], "O91": [6.57, 5.71, 3.26], "O93": [3.58, 4.56, 8.97], "O95": [7.22, 2.91, 8.61], "O97": [2.15, 8.55, 9.65], "O101": [5.17, 3.35, 1.75], "O103": [1.22, 3.43, 8.6], "Hf105": [5.03, 5.37, 1.78]}}, {"charge": "−1", "unpaired_electrons": 0, "carriers": "some trapped elsewhere in the film", "formation_energy_in_r2scan_ev": 0.26, "correction_included_in_hse06_ev": 0.04, "bonds_of_the_added_Hf": "O at 1.88, O at 1.96, O at 2.02, O at 2.10, O at 2.10 Å", "shortest_new_or_shortened_unbridged_contacts_between_the_films_cations": ["Ga28–Ga29 at 2.42 Å"], "trapped_pairs": [{"what": "a pair of electrons", "mainly_on": [{"atom": "Ga28", "share": 0.23, "from_the_added_atom_angstrom": 3.5, "bonds": "O at 1.90, O at 1.95, O at 1.98, Ga at 2.42 Å"}, {"atom": "Ga29", "share": 0.19, "from_the_added_atom_angstrom": 5.3, "bonds": "O at 1.91, O at 1.93, O at 1.96, Ga at 2.42 Å"}, {"atom": "O77", "share": 0.17, "from_the_added_atom_angstrom": 5.5, "bonds": "Ga at 1.90, Ga at 1.91, Ga at 2.00 Å"}, {"atom": "O73", "share": 0.14, "from_the_added_atom_angstrom": 5.5, "bonds": "Ga at 1.85, Ga at 1.88, Ga at 1.96 Å"}]}], "other_minima": [{"uncorrected_energy_over_this_in_hse06_ev": 1.1, "unpaired_electrons": 0, "carriers": "some spread over the cell"}], "unpaired_electrons_tried_in_either_method": [0, 2], "starts": {"HSE06": 3, "r²SCAN": 17}, "largest_force_ev_per_angstrom": 0.015, "relaxed_positions_of_atoms_that_moved_over_0.15_angstrom": {"Ga1": [8.24, 8.19, 8.15], "Ga2": [4.97, 0.38, 0.1], "Ga3": [2.39, 4.03, 4.57], "Ga4": [6.35, 3.47, 10.38], "Ga5": [1.51, 2.43, 10.19], "Ga11": [0.76, 2.98, 2.54], "Ga13": [5.05, 5.9, 9.81], "Ga14": [0.74, 8.99, 5.06], "Ga16": [3.46, 9.47, 6.13], "Ga17": [5.56, 7.04, 6.97], "Ga18": [5.53, 9.1, 8.95], "Ga19": [10.03, 10.82, 7.47], "Ga20": [9.9, 5.84, 9.33], "Ga22": [0.26, 8.45, 1.86], "Ga23": [3.64, 2.73, 2.1], "Ga24": [1.37, 1.35, 4.92], "Ga25": [3.02, 7.91, 3.51], "Ga28": [6.22, 8.67, 3.27], "Ga29": [5.53, 10.98, 3.06], "Ga30": [4.29, 4.18, 7.19], "Ga32": [2.86, 10.12, 9.32], "Ga34": [8.82, 2.08, 9.42], "Ga35": [8.57, 7.15, 5.46], "Ga36": [10.98, 3.31, 7.65], "Ga37": [7.92, 4.41, 4.24], "Ga39": [8.14, 10.11, 1.06], "Ga40": [9.65, 0.25, 3.67], "Ga41": [7.32, 7.15, 0.52], "O43": [9.18, 5.63, 4.61], "O44": [6.64, 5.0, 9.34], "O45": [9.94, 7.57, 8.74], "O47": [5.5, 1.74, 4.06], "O50": [1.72, 8.51, 6.65], "O51": [7.94, 6.55, 7.12], "O52": [7.29, 8.28, 4.79], "O56": [4.08, 7.57, 6.01], "O57": [7.8, 2.78, 0.24], "O58": [6.54, 0.91, 6.47], "O59": [3.69, 4.42, 3.24], "O60": [2.81, 0.63, 5.81], "O61": [1.07, 2.98, 5.83], "O62": [2.48, 2.35, 3.66], "O63": [3.96, 9.88, 7.94], "O64": [4.62, 2.42, 6.99], "O65": [3.37, 6.19, 10.79], "O67": [8.72, 9.61, 7.09], "O69": [6.11, 10.79, 9.34], "O70": [5.66, 6.39, 0.7], "O71": [2.51, 9.37, 4.41], "O73": [6.55, 11.07, 1.39], "O74": [6.44, 8.66, 7.3], "O75": [7.53, 8.44, 1.83], "O76": [0.43, 10.05, 8.43], "O77": [5.12, 10.08, 5.4], "O78": [8.87, 10.99, 10.02], "O79": [8.07, 0.28, 4.6], "O80": [1.9, 0.63, 10.02], "O81": [10.5, 2.01, 10.51], "O82": [0.16, 10.71, 5.6], "O83": [4.71, 7.42, 3.06], "O84": [5.1, 2.23, 9.81], "O86": [5.78, 5.22, 6.78], "O89": [10.37, 7.58, 5.51], "O90": [0.09, 1.55, 3.45], "O91": [6.76, 5.45, 3.37], "O92": [9.54, 4.48, 8.18], "O93": [3.92, 4.67, 8.89], "O94": [4.08, 0.93, 1.73], "O96": [0.59, 5.57, 10.23], "O97": [1.97, 8.54, 9.76], "O98": [8.99, 0.59, 1.97], "O99": [8.88, 6.1, 10.95], "O100": [7.96, 2.8, 3.41], "O101": [5.08, 3.73, 1.24], "O102": [2.1, 8.15, 1.9], "O103": [1.52, 3.52, 8.72], "O104": [1.96, 2.91, 1.08], "Hf105": [5.13, 5.46, 2.42]}}]}